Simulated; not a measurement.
{"formula": "LaNiCu11", "space_group": "C2/m", "property": "plasma frequency and Fermi velocity", "method": {"name": "r²SCAN", "program": "The DFT code and BoltzTraP2 26.3.1", "known_error": "In our tests on 28 metals, its plasma frequencies missed the measured ones by 13% in the median and were mostly too high, most of all in the magnets Fe and FeSn, at 1.7 and 2.6 times the measured."}, "notes": ["BoltzTraP2 interpolated the bands from 2682 irreducible k-points. The sums over the Fermi surface are at 300 K, without spin–orbit coupling. The plasma frequency is Drude's, unscreened. All electrons are taken to have one mean free path λ, which isn't calculated. Correlations that make electrons heavier are left out."], "structure": {"cell": {"a": 4.821, "b": 12.006, "c": 6.374, "beta": 111.15}, "sites": [["La", "2a", 0, 0, 0], ["Ni", "2c", 0, 0, 0.5], ["Cu", "2d", 0, 0.5, 0.5], ["Cu", "4e", 0.25, 0.25, 0], ["Cu", "8j", 0.1159, 0.3835, 0.2338], ["Cu", "8j", 0.1685, 0.1775, 0.3588]], "relaxed_in": "r²SCAN", "starting_structure": "a calculated one from the Alexandria database"}, "values": {"plasma_frequency_eV": 4.1, "rms_fermi_velocity_1e5_m_per_s": 4.84, "resistivity_times_mean_free_path_1e-16_ohm_m2": 15.4, "lowest_plasma_frequency_eV": 3.35, "highest_plasma_frequency_eV": 4.44, "resistivity_times_mean_free_path_along_best_axis_1e-16_ohm_m2": 13.5, "resistivity_times_mean_free_path_along_worst_axis_1e-16_ohm_m2": 21.2}, "ground_state": {"method": "r²SCAN", "program": "dft", "energy_above_hull_meV_per_atom": 40, "magnetic_order": "none"}, "notes_on_the_results": {"notes": ["The plasma frequency is 4.44 eV at 2° from c, 4.42 along b and 3.35 at 2° from the normal to the bc plane, with a root mean square of 4.10. On their own k-mesh, these sums have 0.36 states per eV and atom at the Fermi level.", "The resistivity times λ is 13.5 × 10⁻¹⁶ Ω m² along b, 13.6 at 4° from c and 21.2 at 4° from the normal to the bc plane, with a harmonic mean of 15.4."]}, "run_times": {"this_property": ["r²SCAN single point with band energies, 12 runs (13 atoms, 324 k-points): from 18 s (bands at 380 k-points) to 57 s (bands at 537 k-points) on 16 vCPUs, summing to 5.6 min.", "BoltzTraP2, band interpolation and Boltzmann transport, 4 runs (13 atoms, 5 bands): from 5 s (138 irreducible k-points) to 47 s (2,682 irreducible k-points) on 4 vCPUs (AMD EPYC), summing to 66 s.", "Together these used 94 vCPU-minutes."]}}